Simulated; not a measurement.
{"formula": "B2O3", "space_group": "Cmc2_1", "property": "point defect", "of": {"defect": "S on O's site", "site": ["O", "4a", 0, 0.2453, 0.9325]}, "method": {"name": "r²SCAN supercell at one k-point, searched from several starting structures in PBEsol, corrected for its size, and set against HSE06's band edges", "program": "VASP 6.6.1, with our DFT code for the band edges and the permittivity, our DFT code for the search for higher spins, and pydefect 0.10.1 for the correction"}, "notes": ["The remaining notes are on the crystal's structure and ground state.", "The measured crystal that matches it was made under high pressure, and may be only metastable at normal pressure.", "A real form can lie above another if it is made at high pressure or temperature. DFT can also misrank two forms, as r²SCAN puts rutile above anatase, and hcp Co above bcc.", "The gap in r²SCAN is typically 20 to 30% too narrow, by our tests."], "caution": "Some of these results are doubtful; see the notes after them.", "values": {"host_band_gap_eV": 10.64, "stable_charges": null, "transition_levels": [{"charges": "+2/+1", "above_valence_band_eV": null, "below_conduction_band_eV": null}, {"charges": "+1/0", "above_valence_band_eV": 2.38, "below_conduction_band_eV": 8.26}, {"charges": "0/-2", "above_valence_band_eV": 7.47, "below_conduction_band_eV": 3.17}, {"charges": "-2/-3", "above_valence_band_eV": 8.36, "below_conduction_band_eV": 2.28}, {"charges": "-3/-4", "above_valence_band_eV": null, "below_conduction_band_eV": null}], "formation_energy_with_fermi_level_at_valence_band_top_eV": {"+2": null, "+1": -0.28, "0": 2.1, "-1": 10.44, "-2": 17.03, "-3": null, "-4": null}, "formation_energy_with_fermi_level_in_mid_gap_eV": 2.1, "growth_for_these_energies": {"favours_the_defect": "most", "chemical_potentials_from_elements_at_0_K_eV": {"S": -0.25, "O": -3.64}, "in_equilibrium_with": ["solid B₂S₃ from our own calculations"]}, "unpaired_electrons": {"+2": 2, "+1": 1, "0": 0, "-2": 0, "-3": 1, "-4": 0}, "capture_of_a_carrier": {"charge_before": 1, "captures": "electron", "zero_phonon_line_eV": 8.26, "relaxation_energy_eV": null, "mean_phonon_energy_meV": null, "huang_rhys_factor": null, "classical_barrier_to_nonradiative_capture_eV": null, "emission_peak_if_radiative_eV": null, "emission_width_at_300_K_eV": null}}, "structure": {"cell": {"a": 7.809, "b": 4.617, "c": 4.132}, "sites": [["B", "8b", 0.1651, 0.1591, 0], ["O", "4a", 0, 0.2453, 0.9325], ["O", "8b", 0.2091, 0.1304, 0.3505]], "relaxed_in": "r²SCAN", "starting_structure": "a measured one from the Crystallography Open Database"}, "ground_state": {"method": "r²SCAN", "program": "our DFT code", "energy_above_hull_meV_per_atom": 11, "magnetic_order": "none"}, "notes_on_the_results": {"notes": ["Charges from +2 to −4 were calculated, in a supercell of 120 atoms whose images lie 10.0 Å apart. There, at one mean-value k-point, away from Γ, VASP relaxed 25 defect structures with PBEsol, and then, with r²SCAN, the best at each charge that the defect held. A relaxation stops, often at its first step in the second functional, once it is predicted to gain under 4 meV more in the first or 8 meV in the second, and that gain is counted. One that runs out of steps may have up to 50 meV left. The size correction (after Kumagai and Oba) uses a static permittivity of 6.1 to 6.3 by axis. Of two sites it is on the one that is lowest at a charge of 0, by 0.75 eV in PBEsol. Its other charges were started only there, and on another site its levels may differ.", "Aligned by the mean electrostatic potential, HSE06's valence-band top lies 0.94 eV below r²SCAN's, and its conduction-band bottom 0.34 eV above r²SCAN's, whose gap is 9.35 eV with the supercell's settings. Unless it is said below, a deep level stays put while those edges move, so its depth changes by that edge's shift.", "The level (0/−2) takes more than one electron at once (negative U), and there the charge −1 lies 0.88 eV higher.", "At a charge of 0, it has 2 B at 1.78 Å, where O had 2 B at 1.38 Å, and lies 0.5 Å off the site. At a charge of +1, with one unpaired electron and 69% of the atoms' spin on one S, it has 2 B at 1.87 Å, where O had 2 B at 1.38 Å, and lies 0.5 Å off the site. At a charge of +2, with two unpaired electrons and 53% of the atoms' spin on one S, it has 2 B at 1.97 Å, where O had 2 B at 1.38 Å, and lies 0.6 Å off the site. At a charge of −2, it has 2 B at 1.79 to 1.85 Å, where O had 2 B at 1.38 Å, and lies 0.6 Å off the site, and one O atom has moved 1.1 Å off its site. At a charge of −3, with one unpaired electron and 84% of the atoms' spin on four B and one S, it has 4 B at 1.85 to 2.17 Å, where O had 2 B at 1.38 Å, and lies 0.8 Å off the site.", "Where a closed shell's last filled and first empty orbitals lay close in energy and were at least partly localised, our DFT code relaxed it in r²SCAN both without spin and as a triplet. For the charge of +2, where they lay 0.42 eV apart, the triplet was then relaxed in VASP too, and there it lies 0.16 eV lower than the closed shell, and so takes its place. No state with opposed spins and no net moment was sought.", "At a charge of +1 the defect can capture an electron from the conduction-band bottom, which frees 8.26 eV. The energy that the atoms then give to phonons is too sensitive to the small forces that were left on the initial structure, so it isn't given, and nor is what follows from it. Any error in HSE06's gap passes into these energies. The electron is taken from its band's edge, though by this method it first traps itself in this crystal, by 2.28 eV, which would lower the zero-phonon line by as much.", "This method gives each carrier all of its band edge's move from r²SCAN to HSE06, or none of it, though a carrier may really take a part. Carriers that several atoms near the defect share are given none, which may leave the calculated state too low at a charge of +2. So the energy at a charge of +2 turns on that, and isn't settled. That leaves the list of stable charges and the level (+2/+1) unsettled.", "These numbers aren't settled, and are only for information. The charges that came out stable are +2, +1, 0, −2, −3 and −4. With the Fermi level at the valence-band top, the formation energy came out at −0.64 eV at a charge of +2. Counted from the valence-band top, the runs put the level (+2/+1) at 0.36 eV.", "O₂ is taken as no richer than at 1000 K and 1 bar, and all else is at 0 K. With the Fermi level less than 0.28 eV above the valence-band top, or near enough to the conduction-band bottom, its energy is below zero, so it would form until it had pushed the Fermi level back. The supercell's shape and volume were held, and the strain around this S reaches its images, so the formation energies may be too high or too low.", "The size correction reaches 3.2 eV, so the energy at a charge of +2, −3 and −4 is less sure. By this method, the last hole at a charge of +2 is bound hardly more deeply, if at all, than one that traps itself in the perfect crystal, which gains 1.02 eV with its self-interaction avoided. So it may belong or pass to the host, and that charge may not be stable. By this method, the last electron at a charge of −3 and −4 is bound hardly more deeply, if at all, than one that traps itself in the perfect crystal, which gains 2.28 eV with its self-interaction avoided. So it may belong or pass to the host, and those charges may not be stable. The charge −3 is stable by only 0.06 eV, which is within this method's error, so it may not be stable at all. Its structure at a charge of −4 isn't described here, and may differ by bonds that are broken or made. Each charge's spin was chosen at a k-point that splits degenerate levels, and in PBEsol unless another came close there or a triplet was run as above, so a higher one may be the true one. An electron that might trap itself beside it wasn't sought. Only the nearest neighbours are listed, so longer bonds may be left out. HSE06 often makes so wide a gap too narrow, by a few tenths of an eV or, in the widest, by over 2 eV, so levels may lie further from one edge or both than is given, and one just inside the true gap may be missed. The edges' error also passes into the formation energies of charged states, and of those with a shallow or localised carrier.", "At one or more charges, the potentials at the distant atoms, on which the correction for the supercell's size is aligned, disagree among themselves. So that correction is unusually uncertain there, and the values that it's likeliest to spoil aren't given.", "The remaining notes are on the crystal's structure and ground state.", "The crystal lies 11 meV per atom above another structure of this formula, a measured one (COD 1510796) in space group P3_121."], "on_the_method": {"known_error": "This sort of defect wasn't checked systematically, but donors' levels deeper than 0.1 eV were 0.4 eV from measured ones on average, and anion vacancies' 0.6 eV; formation energies were 0.5 eV off for Schottky and Frenkel pairs, nearly all in halides, and a like calculation of neutral oxygen vacancies was 0.8 eV off."}}, "run_times": {"this_property": ["Our DFT code, r²SCAN single point (10 atoms, 120 k-points): 6 s on 4 vCPUs (AMD EPYC).", "Our DFT code, HSE06 single point with band energies (10 atoms, 64 k-points, bands at 4 k-points): 16 s on 16 vCPUs (AMD EPYC).", "Our DFT code, r²SCAN single point with band energies (10 atoms, 7×7×7 k-mesh, bands at 4 k-points): 8 s on 4 vCPUs (AMD EPYC).", "Our DFT code, r²SCAN DFPT Γ-point phonons, permittivity and Born charges with their ground state (10 atoms, 120 k-points, further k-points of its own for the field's response): 11 s on 16 vCPUs (AMD EPYC).", "pydefect, finite-size charge corrections, 29 runs: 2 to 5 s each on 4 vCPUs (AMD EPYC), summing to 83 s.", "Our DFT code, r²SCAN relaxation of a supercell's atoms, to compare its spins, 2 runs (120 atoms, 1 k-point): 51 s (3 steps) and 2.7 min (spin-polarised, 4 steps) on 4 vCPUs (Intel Xeon).", "Its runs, timed or not, include those on the perfect crystal, and any on an element, but not those behind its hull of competing phases."]}}